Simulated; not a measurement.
{"material": "amorphous Si₂Tb₂O₇ on InP", "family": "amorphous insulators on silicon, germanium and other cubic channels", "design": {"channel": "InP", "host": "Si", "guest": "Tb", "share": 0.5, "nitrogen": 0}, "what": "one periodic stack of amorphous Si₂Tb₂O₇ and InP(001), with two interfaces", "formula": "In48Tb26O103P40Si26", "method": "A stack is periodic, with two abrupt interfaces on InP(001), and has no native oxide, interlayer, hydrogen or fixed charge. Both of the channel's faces end in In. The insulator has just enough extra anions to take the electrons of the faces' cut bonds. The insulator was melted and quenched between the faces by the learned potential PET-MAD, with every mass set to 25 u, under restraints that keep the channel whole, its back bonds free of anions, the anions apart and the film unpolarised. Then r²SCAN relaxed it for up to about eight steps at one k-point, with the channel's inner planes held, and lined up the two sides by the potentials at their atoms. The insulator's edges are medians over 6 cells of the glass alone, which PET-MAD quenched and r²SCAN relaxed. They are from PBE0 with 1/ε∞ of exact exchange, in one snapshot of PET-MAD's zero-point and 300 K vibrations. The channel's edges are HSE06's at r²SCAN's lattice, with the valence edge raised as spin–orbit coupling raises r²SCAN's. The code is our DFT code, but for the channel's lattice and spin–orbit shift and the glass's ε∞, which are VASP's.", "check_against_measurements": {"summary": "This method failed its check, against internal photoemission from one group on 12 channels and photoemission from seven groups on silicon. Between channels, a change in the insulator's conduction edge over the channel's valence edge was 0.68 eV off (root mean square), where 0.5 was allowed and predicting no change gives 0.70. A change of insulator was 0.69 eV off for electrons, against 0.64, and 0.87 for holes, against 0.92. Without silica, both were about twice as far off as predicting no change. Against internal photoemission, the conduction edges of insulators other than silica lay 0.5 eV too low on silicon, on average, and 0.5 eV too high on germanium. Barriers for holes were 0.7 eV too high on average, and Al₂O₃'s and HfO₂'s on silicon 0.9 to 2.3 eV too high. Nine of the alloy channels weren't compared, SiGe among them. The channel's gap, which the barrier for electrons subtracts, is unchecked, as are the density, the permittivity and the bonds.", "properties": {}}, "known_limit": "Where our DFT code holds a lanthanide's 4f shell in the core, it uses pslibrary's PAW files with an added f projector. That projector was set by agreement with VASP, so a repeat in VASP isn't wholly independent.", "caveats": ["The potential feels no long-range field, and it sets where the ions near the interface end up, and so the interface's dipole. Melting eight pairs again in r²SCAN moved their mean barriers by up to 0.7 eV, and the standard errors leave that out.", "A stack has a gap if r²SCAN gives it over 0.3 eV at its one k-point. The others are averaged in, and the mean is unsound if they are the majority.", "The learned potential treated Tb as Y. DFT has Tb with its 4f shell in the core, so the edges leave out any 4f levels.", "By our own rule, a cell is partly crystallised if its cations' strongest Bragg peak is over half a perfect crystal's. Glassy ones have 0.15 to 0.4 of it, and some lie between.", "The hybrid's gaps of these glasses can miss those of real films by about 2 eV either way. Silica's is 9.9 eV against a measured 8.9 (Afanas'ev and Stesmans, 2000)."], "this_stack": {"electron_barrier_ev": 3.372, "hole_barrier_ev": 2.543, "r2scan_gap_at_one_k_point_ev": 1.242}, "mean_of_all_stacks": {"electron_barrier_ev": 3.261, "hole_barrier_ev": 2.652, "percent_with_a_gap": 100.0}, "partly_crystallised": false, "strongest_bragg_peak_of_the_cations": 0.148, "mean_atom_of_the_channel_faces": {"bonds_to_insulator_anions": 2.438, "bonds_to_insulator_cations": 0.25, "bonds_along_the_face": 0.0, "share_with_under_four_bonds": 0.0}, "largest_force_left_ev_angstrom": 0.072, "quench_ps": 13.8, "structure_from_learned_potential": {"lattice_angstrom": [[11.81, 0.0, 0.0], [0.0, 11.81, 0.0], [0.0, 0.0, 32.951]], "sites_fractional": [["In", 0.9953, 0.9817, 0.4421], ["In", 0.3211, 0.2739, 0.447], ["In", 0.043, 0.5254, 0.4491], ["In", 0.2447, 0.7401, 0.4344], ["In", 0.479, 0.9994, 0.4562], ["In", 0.7374, 0.246, 0.4575], ["In", 0.5131, 0.4973, 0.4424], ["In", 0.7774, 0.7599, 0.4768], ["P", 0.1478, 0.3747, 0.4075], ["P", 0.4023, 0.1284, 0.3967], ["P", 0.1257, 0.8785, 0.3958], ["P", 0.3841, 0.6172, 0.3989], ["P", 0.6417, 0.3712, 0.4021], ["P", 0.8762, 0.1338, 0.4081], ["P", 0.6358, 0.8719, 0.416], ["P", 0.8795, 0.6299, 0.4112], ["In", 0.006, 0.2548, 0.3612], ["In", 0.2601, 0.0115, 0.3573], ["In", 0.9922, 0.7443, 0.3582], ["In", 0.2507, 0.4983, 0.3566], ["In", 0.5139, 0.2602, 0.3549], ["In", 0.746, 0.9978, 0.3637], ["In", 0.5147, 0.7603, 0.3621], ["In", 0.7625, 0.5094, 0.3603], ["P", 0.125, 0.125, 0.3136], ["P", 0.375, 0.375, 0.3136], ["P", 0.125, 0.625, 0.3136], ["P", 0.375, 0.875, 0.3136], ["P", 0.625, 0.125, 0.3136], ["P", 0.875, 0.375, 0.3136], ["P", 0.625, 0.625, 0.3136], ["P", 0.875, 0.875, 0.3136], ["In", 0.0, 0.0, 0.2688], ["In", 0.25, 0.25, 0.2688], ["In", 0.0, 0.5, 0.2688], ["In", 0.25, 0.75, 0.2688], ["In", 0.5, 0.0, 0.2688], ["In", 0.75, 0.25, 0.2688], ["In", 0.5, 0.5, 0.2688], ["In", 0.75, 0.75, 0.2688], ["P", 0.125, 0.375, 0.224], ["P", 0.375, 0.125, 0.224], ["P", 0.125, 0.875, 0.224], ["P", 0.375, 0.625, 0.224], ["P", 0.625, 0.375, 0.224], ["P", 0.875, 0.125, 0.224], ["P", 0.625, 0.875, 0.224], ["P", 0.875, 0.625, 0.224], ["In", 0.0, 0.25, 0.1792], ["In", 0.25, 0.0, 0.1792], ["In", 0.0, 0.75, 0.1792], ["In", 0.25, 0.5, 0.1792], ["In", 0.5, 0.25, 0.1792], ["In", 0.75, 0.0, 0.1792], ["In", 0.5, 0.75, 0.1792], ["In", 0.75, 0.5, 0.1792], ["P", 0.125, 0.125, 0.1344], ["P", 0.375, 0.375, 0.1344], ["P", 0.125, 0.625, 0.1344], ["P", 0.375, 0.875, 0.1344], ["P", 0.625, 0.125, 0.1344], ["P", 0.875, 0.375, 0.1344], ["P", 0.625, 0.625, 0.1344], ["P", 0.875, 0.875, 0.1344], ["In", 0.9954, 0.0024, 0.088], ["In", 0.2506, 0.2487, 0.0902], ["In", 0.0059, 0.4933, 0.0891], ["In", 0.2541, 0.7435, 0.0884], ["In", 0.502, 0.9977, 0.0938], ["In", 0.7558, 0.2492, 0.0891], ["In", 0.4948, 0.5067, 0.0902], ["In", 0.7507, 0.7515, 0.0908], ["P", 0.1297, 0.37, 0.0438], ["P", 0.3814, 0.1176, 0.0501], ["P", 0.126, 0.8703, 0.0445], ["P", 0.3817, 0.6284, 0.0408], ["P", 0.6227, 0.3773, 0.0471], ["P", 0.8725, 0.1283, 0.0402], ["P", 0.6184, 0.8747, 0.0487], ["P", 0.8733, 0.6216, 0.0459], ["In", 0.0411, 0.214, 0.9999], ["In", 0.2661, 0.9874, 0.0048], ["In", 0.9826, 0.7591, 0.0036], ["In", 0.2762, 0.4762, 0.9996], ["In", 0.4926, 0.2524, 0.0068], ["In", 0.7127, 0.012, 0.0008], ["In", 0.4995, 0.7717, 0.9954], ["In", 0.7237, 0.519, 0.005], ["O", 0.6018, 0.0134, 0.6439], ["O", 0.2472, 0.9736, 0.7483], ["Si", 0.0921, 0.3195, 0.5283], ["O", 0.4496, 0.1434, 0.9188], ["O", 0.0145, 0.3542, 0.7985], ["Si", 0.91, 0.9178, 0.9456], ["Tb", 0.6979, 0.1603, 0.6128], ["Si", 0.8249, 0.7793, 0.8126], ["O", 0.9776, 0.7984, 0.9387], ["O", 0.0205, 0.247, 0.9387], ["O", 0.8748, 0.6606, 0.8283], ["Tb", 0.7979, 0.5509, 0.7171], ["Si", 0.0505, 0.2641, 0.7649], ["Si", 0.901, 0.9393, 0.6105], ["Si", 0.7669, 0.4085, 0.6252], ["O", 0.9631, 0.4423, 0.708], ["O", 0.6898, 0.7795, 0.8057], ["Tb", 0.4095, 0.888, 0.7705], ["O", 0.1433, 0.3702, 0.6405], ["O", 0.2609, 0.8132, 0.5337], ["Si", 0.8436, 0.1052, 0.7579], ["O", 0.9112, 0.0414, 0.7948], ["Tb", 0.6657, 0.332, 0.7878], ["O", 0.5666, 0.3407, 0.7286], ["O", 0.1087, 0.8771, 0.8428], ["O", 0.2875, 0.7831, 0.8068], ["Tb", 0.6081, 0.8563, 0.591], ["Si", 0.1178, 0.9985, 0.6527], ["O", 0.7918, 0.8722, 0.6248], ["O", 0.8615, 0.8997, 0.9915], ["Si", 0.4828, 0.0839, 0.6525], ["O", 0.7973, 0.939, 0.9178], ["O", 0.9342, 0.2073, 0.7419], ["O", 0.1335, 0.6602, 0.4744], ["Tb", 0.0032, 0.2813, 0.6735], ["O", 0.197, 0.7183, 0.8801], ["Tb", 0.4368, 0.7312, 0.6625], ["Tb", 0.3116, 0.6614, 0.5721], ["Tb", 0.4525, 0.9544, 0.9107], ["O", 0.583, 0.884, 0.7452], ["O", 0.2692, 0.3494, 0.8833], ["Tb", 0.0491, 0.767, 0.5238], ["O", 0.6045, 0.1153, 0.4798], ["Tb", 0.2628, 0.5035, 0.6721], ["O", 0.5983, 0.3238, 0.9173], ["O", 0.3816, 0.8926, 0.9699], ["Tb", 0.7278, 0.8704, 0.6901], ["Tb", 0.324, 0.6144, 0.7758], ["Si", 0.9635, 0.7571, 0.7357], ["O", 0.8883, 0.8152, 0.7705], ["Tb", 0.2623, 0.1604, 0.7238], ["O", 0.0956, 0.0362, 0.4965], ["Si", 0.6282, 0.4025, 0.877], ["O", 0.4905, 0.7136, 0.7778], ["Tb", 0.0894, 0.7325, 0.6348], ["O", 0.1795, 0.3813, 0.5602], ["O", 0.1796, 0.247, 0.498], ["O", 0.3192, 0.7804, 0.7234], ["O", 0.8296, 0.2914, 0.6411], ["O", 0.694, 0.9996, 0.5546], ["O", 0.2727, 0.2181, 0.6079], ["O", 0.3121, 0.0998, 0.4711], ["Si", 0.3789, 0.8346, 0.5094], ["O", 0.5395, 0.3677, 0.8409], ["O", 0.265, 0.6708, 0.6375], ["O", 0.911, 0.8913, 0.4873], ["O", 0.9338, 0.1183, 0.8734], ["O", 0.1765, 0.0155, 0.6093], ["O", 0.3425, 0.4309, 0.6127], ["O", 0.9906, 0.0267, 0.9424], ["Tb", 0.0687, 0.051, 0.8284], ["Si", 0.6144, 0.7593, 0.7646], ["O", 0.3635, 0.3327, 0.9764], ["Tb", 0.5259, 0.3975, 0.6586], ["O", 0.6152, 0.6063, 0.4766], ["O", 0.6592, 0.7468, 0.5337], ["O", 0.719, 0.726, 0.9105], ["Si", 0.235, 0.8211, 0.8503], ["O", 0.4409, 0.5547, 0.6794], ["Si", 0.683, 0.8583, 0.9123], ["O", 0.0192, 0.4193, 0.5051], ["O", 0.7785, 0.4621, 0.773], ["O", 0.3258, 0.9127, 0.8681], ["O", 0.4396, 0.3721, 0.4815], ["O", 0.6038, 0.1931, 0.5545], ["O", 0.3864, 0.2409, 0.77], ["Tb", 0.9016, 0.4742, 0.8278], ["O", 0.6082, 0.9049, 0.8756], ["O", 0.8771, 0.0733, 0.6029], ["O", 0.6892, 0.6943, 0.7316], ["O", 0.9792, 0.6219, 0.7492], ["O", 0.1838, 0.5278, 0.738], ["O", 0.5437, 0.5477, 0.5509], ["O", 0.6079, 0.8866, 0.9533], ["Si", 0.0571, 0.5383, 0.7193], ["O", 0.5319, 0.212, 0.6461], ["O", 0.9668, 0.8912, 0.5706], ["O", 0.8949, 0.7527, 0.6939], ["O", 0.36, 0.3363, 0.6981], ["Si", 0.2095, 0.865, 0.7215], ["O", 0.013, 0.2274, 0.5492], ["O", 0.6159, 0.1529, 0.9704], ["O", 0.7416, 0.1625, 0.787], ["O", 0.0219, 0.5498, 0.8724], ["Tb", 0.5649, 0.3699, 0.5359], ["O", 0.2708, 0.083, 0.5459], ["Tb", 0.1967, 0.5272, 0.889], ["O", 0.1353, 0.1666, 0.7838], ["O", 0.1446, 0.1171, 0.8899], ["O", 0.201, 0.5461, 0.9528], ["Si", 0.4325, 0.3437, 0.7399], ["O", 0.8942, 0.6558, 0.5108], ["O", 0.4713, 0.9309, 0.5189], ["Si", 0.2116, 0.1085, 0.5031], ["Si", 0.0213, 0.1338, 0.9112], ["Si", 0.2854, 0.0884, 0.5938], ["Si", 0.6656, 0.1026, 0.5242], ["O", 0.778, 0.531, 0.9467], ["Si", 0.5662, 0.6519, 0.52], ["Tb", 0.8554, 0.488, 0.531], ["O", 0.1114, 0.1112, 0.6789], ["O", 0.1135, 0.677, 0.5752], ["Tb", 0.2733, 0.2252, 0.9282], ["O", 0.4449, 0.7629, 0.5969], ["O", 0.65, 0.3635, 0.6027], ["Tb", 0.7784, 0.0429, 0.8477], ["O", 0.6606, 0.126, 0.8887], ["O", 0.6047, 0.7845, 0.6542], ["O", 0.7133, 0.472, 0.6653], ["O", 0.8022, 0.0298, 0.7207], ["O", 0.8596, 0.8668, 0.8482], ["O", 0.7929, 0.1505, 0.5106], ["Tb", 0.936, 0.0615, 0.5367], ["O", 0.4086, 0.0673, 0.6931], ["O", 0.7235, 0.3796, 0.5034], ["O", 0.7494, 0.386, 0.8546], ["O", 0.1924, 0.8947, 0.6733], ["O", 0.5978, 0.6314, 0.97], ["O", 0.3524, 0.8563, 0.4612], ["O", 0.0835, 0.597, 0.676], ["O", 0.413, 0.4539, 0.7681], ["O", 0.8452, 0.481, 0.5953], ["O", 0.4361, 0.7044, 0.514], ["Tb", 0.0027, 0.7323, 0.8738], ["Si", 0.5855, 0.1865, 0.9217], ["Tb", 0.3571, 0.3641, 0.8261], ["O", 0.6096, 0.533, 0.8934], ["Si", 0.6747, 0.6047, 0.9284], ["O", 0.1259, 0.2982, 0.7253], ["O", 0.4021, 0.0426, 0.6131], ["O", 0.0904, 0.8103, 0.7355], ["Si", 0.2342, 0.3486, 0.604], ["O", 0.2952, 0.5317, 0.8317], ["O", 0.0005, 0.927, 0.6464], ["O", 0.1892, 0.1283, 0.9802]]}, "structure_after_r2scan": {"lattice_angstrom": [[11.81, 0.0, 0.0], [0.0, 11.81, 0.0], [0.0, 0.0, 32.951]], "sites_fractional": [["In", 0.9764, 0.9796, 0.4393], ["In", 0.3035, 0.2736, 0.445], ["In", 0.0193, 0.5227, 0.4475], ["In", 0.2288, 0.7344, 0.4368], ["In", 0.4536, 0.9989, 0.4576], ["In", 0.7139, 0.248, 0.4547], ["In", 0.5042, 0.4968, 0.4431], ["In", 0.7537, 0.7663, 0.4755], ["P", 0.1361, 0.3756, 0.4068], ["P", 0.3926, 0.1276, 0.3967], ["P", 0.1174, 0.8765, 0.3964], ["P", 0.3739, 0.6181, 0.4], ["P", 0.6307, 0.3752, 0.4], ["P", 0.8631, 0.1358, 0.4062], ["P", 0.623, 0.8756, 0.4166], ["P", 0.8666, 0.6329, 0.409], ["In", 0.0012, 0.2509, 0.3612], ["In", 0.2543, 0.0068, 0.3578], ["In", 0.9889, 0.7407, 0.358], ["In", 0.2469, 0.4958, 0.3569], ["In", 0.5083, 0.2554, 0.3548], ["In", 0.7406, 0.9949, 0.3638], ["In", 0.5098, 0.7572, 0.3633], ["In", 0.7597, 0.508, 0.3593], ["P", 0.125, 0.125, 0.3136], ["P", 0.375, 0.375, 0.3136], ["P", 0.125, 0.625, 0.3136], ["P", 0.375, 0.875, 0.3136], ["P", 0.625, 0.125, 0.3136], ["P", 0.875, 0.375, 0.3136], ["P", 0.625, 0.625, 0.3136], ["P", 0.875, 0.875, 0.3136], ["In", 0.0, 0.0, 0.2688], ["In", 0.25, 0.25, 0.2688], ["In", 0.0, 0.5, 0.2688], ["In", 0.25, 0.75, 0.2688], ["In", 0.5, 0.0, 0.2688], ["In", 0.75, 0.25, 0.2688], ["In", 0.5, 0.5, 0.2688], ["In", 0.75, 0.75, 0.2688], ["P", 0.125, 0.375, 0.224], ["P", 0.375, 0.125, 0.224], ["P", 0.125, 0.875, 0.224], ["P", 0.375, 0.625, 0.224], ["P", 0.625, 0.375, 0.224], ["P", 0.875, 0.125, 0.224], ["P", 0.625, 0.875, 0.224], ["P", 0.875, 0.625, 0.224], ["In", 0.0, 0.25, 0.1792], ["In", 0.25, 0.0, 0.1792], ["In", 0.0, 0.75, 0.1792], ["In", 0.25, 0.5, 0.1792], ["In", 0.5, 0.25, 0.1792], ["In", 0.75, 0.0, 0.1792], ["In", 0.5, 0.75, 0.1792], ["In", 0.75, 0.5, 0.1792], ["P", 0.125, 0.125, 0.1344], ["P", 0.375, 0.375, 0.1344], ["P", 0.125, 0.625, 0.1344], ["P", 0.375, 0.875, 0.1344], ["P", 0.625, 0.125, 0.1344], ["P", 0.875, 0.375, 0.1344], ["P", 0.625, 0.625, 0.1344], ["P", 0.875, 0.875, 0.1344], ["In", 0.9962, 0.0021, 0.0888], ["In", 0.249, 0.2493, 0.0899], ["In", 0.0038, 0.4947, 0.0891], ["In", 0.2535, 0.7437, 0.0886], ["In", 0.5008, 0.9978, 0.0928], ["In", 0.7508, 0.2537, 0.0902], ["In", 0.4952, 0.507, 0.0895], ["In", 0.7466, 0.754, 0.0897], ["P", 0.1267, 0.3703, 0.043], ["P", 0.3764, 0.1159, 0.0489], ["P", 0.1217, 0.8684, 0.0443], ["P", 0.379, 0.6279, 0.0396], ["P", 0.6204, 0.3766, 0.0451], ["P", 0.8745, 0.1353, 0.0423], ["P", 0.6117, 0.8736, 0.0449], ["P", 0.8684, 0.6197, 0.0446], ["In", 0.0361, 0.2168, 0.9985], ["In", 0.2602, 0.9847, 0.0036], ["In", 0.9767, 0.7599, 0.0037], ["In", 0.2731, 0.4748, 0.9985], ["In", 0.4875, 0.2513, 0.0057], ["In", 0.719, 0.0233, 0.0072], ["In", 0.4887, 0.7689, 0.9915], ["In", 0.7217, 0.518, 0.002], ["O", 0.5728, 0.0241, 0.6373], ["O", 0.2334, 0.9721, 0.751], ["Si", 0.0461, 0.3179, 0.5239], ["O", 0.4403, 0.1309, 0.9175], ["O", 0.9991, 0.3597, 0.7984], ["Si", 0.8914, 0.9114, 0.9454], ["Tb", 0.6819, 0.1661, 0.6122], ["Si", 0.8124, 0.7693, 0.8113], ["O", 0.9613, 0.7933, 0.9386], ["O", 0.012, 0.2397, 0.9367], ["O", 0.8728, 0.6538, 0.825], ["Tb", 0.779, 0.5437, 0.7206], ["Si", 0.0358, 0.2677, 0.7656], ["Si", 0.8807, 0.9425, 0.6104], ["Si", 0.7545, 0.4131, 0.6239], ["O", 0.9414, 0.4356, 0.71], ["O", 0.6777, 0.7548, 0.8059], ["Tb", 0.3895, 0.8765, 0.779], ["O", 0.1236, 0.3572, 0.6381], ["O", 0.2376, 0.8035, 0.5303], ["Si", 0.8294, 0.1052, 0.7579], ["O", 0.899, 0.036, 0.7929], ["Tb", 0.6418, 0.3248, 0.7901], ["O", 0.5563, 0.3345, 0.7263], ["O", 0.0965, 0.8692, 0.8419], ["O", 0.2548, 0.7584, 0.8022], ["Tb", 0.5834, 0.8647, 0.5912], ["Si", 0.0991, 0.0046, 0.6544], ["O", 0.7705, 0.8791, 0.6261], ["O", 0.8501, 0.8982, 0.9921], ["Si", 0.4554, 0.0961, 0.6459], ["O", 0.7774, 0.9254, 0.9179], ["O", 0.9196, 0.2087, 0.7435], ["O", 0.1115, 0.6545, 0.4739], ["Tb", 0.9829, 0.2766, 0.6741], ["O", 0.188, 0.7111, 0.8793], ["Tb", 0.4136, 0.736, 0.6632], ["Tb", 0.2811, 0.6586, 0.575], ["Tb", 0.4383, 0.9432, 0.9054], ["O", 0.5647, 0.8803, 0.7515], ["O", 0.25, 0.3383, 0.8829], ["Tb", 0.025, 0.7646, 0.5234], ["O", 0.5739, 0.1174, 0.4792], ["Tb", 0.2413, 0.4992, 0.6683], ["O", 0.5804, 0.3146, 0.9198], ["O", 0.3651, 0.89, 0.9654], ["Tb", 0.7127, 0.8686, 0.6919], ["Tb", 0.3083, 0.5995, 0.7722], ["Si", 0.948, 0.7585, 0.7337], ["O", 0.866, 0.8112, 0.7678], ["Tb", 0.2443, 0.1585, 0.7237], ["O", 0.0644, 0.0386, 0.4924], ["Si", 0.6048, 0.3919, 0.8789], ["O", 0.4731, 0.7019, 0.7782], ["Tb", 0.0598, 0.7339, 0.6376], ["O", 0.1184, 0.3925, 0.5565], ["O", 0.1456, 0.2501, 0.4971], ["O", 0.305, 0.7821, 0.7235], ["O", 0.8149, 0.2959, 0.6404], ["O", 0.6831, 0.9969, 0.5492], ["O", 0.2602, 0.2419, 0.5907], ["O", 0.2819, 0.1047, 0.4696], ["Si", 0.3612, 0.8278, 0.5106], ["O", 0.5146, 0.3539, 0.8437], ["O", 0.2374, 0.6782, 0.6404], ["O", 0.8891, 0.8912, 0.4844], ["O", 0.9249, 0.1122, 0.8716], ["O", 0.1547, 0.0462, 0.6129], ["O", 0.2887, 0.4626, 0.6006], ["O", 0.9714, 0.0202, 0.9407], ["Tb", 0.0576, 0.0447, 0.8267], ["Si", 0.5966, 0.7512, 0.7657], ["O", 0.3566, 0.3282, 0.9749], ["Tb", 0.5226, 0.4017, 0.6611], ["O", 0.602, 0.6166, 0.4749], ["O", 0.6409, 0.7544, 0.5331], ["O", 0.7063, 0.7119, 0.9033], ["Si", 0.2196, 0.8068, 0.8463], ["O", 0.4206, 0.5541, 0.6745], ["Si", 0.6673, 0.8436, 0.9061], ["O", 0.9712, 0.4123, 0.4982], ["O", 0.7565, 0.4552, 0.7759], ["O", 0.3264, 0.8959, 0.8539], ["O", 0.4187, 0.3741, 0.4799], ["O", 0.5892, 0.1909, 0.554], ["O", 0.3776, 0.2314, 0.7675], ["Tb", 0.8814, 0.4661, 0.8315], ["O", 0.603, 0.9041, 0.869], ["O", 0.857, 0.0754, 0.6017], ["O", 0.6689, 0.6936, 0.7296], ["O", 0.9603, 0.6223, 0.7453], ["O", 0.1649, 0.5268, 0.7343], ["O", 0.5515, 0.5447, 0.5489], ["O", 0.5742, 0.8548, 0.9423], ["Si", 0.0363, 0.5332, 0.7173], ["O", 0.5073, 0.2234, 0.6416], ["O", 0.9396, 0.8895, 0.5698], ["O", 0.8858, 0.7607, 0.6907], ["O", 0.3463, 0.3396, 0.6976], ["Si", 0.1966, 0.8669, 0.7221], ["O", 0.9711, 0.2229, 0.5441], ["O", 0.6076, 0.1427, 0.9704], ["O", 0.7282, 0.1592, 0.7881], ["O", 0.0047, 0.5437, 0.8749], ["Tb", 0.5347, 0.3643, 0.5365], ["O", 0.2291, 0.0708, 0.5432], ["Tb", 0.1814, 0.5173, 0.8881], ["O", 0.1227, 0.1729, 0.7854], ["O", 0.1351, 0.1028, 0.8896], ["O", 0.1964, 0.5427, 0.9516], ["Si", 0.4219, 0.3364, 0.7386], ["O", 0.8694, 0.6579, 0.5075], ["O", 0.4489, 0.9278, 0.5212], ["Si", 0.1781, 0.1122, 0.5006], ["Si", 0.0113, 0.1246, 0.9102], ["Si", 0.2587, 0.1049, 0.5887], ["Si", 0.6445, 0.1025, 0.5217], ["O", 0.7678, 0.5216, 0.9421], ["Si", 0.554, 0.6544, 0.5199], ["Tb", 0.8127, 0.4941, 0.5282], ["O", 0.0841, 0.1095, 0.6841], ["O", 0.087, 0.6825, 0.5771], ["Tb", 0.2662, 0.2164, 0.9286], ["O", 0.4206, 0.7639, 0.5973], ["O", 0.6372, 0.3663, 0.6022], ["Tb", 0.765, 0.0367, 0.8467], ["O", 0.651, 0.1235, 0.8881], ["O", 0.58, 0.7996, 0.6554], ["O", 0.703, 0.477, 0.6645], ["O", 0.7844, 0.036, 0.7196], ["O", 0.8453, 0.8586, 0.8465], ["O", 0.7673, 0.1508, 0.5044], ["Tb", 0.9012, 0.0528, 0.5332], ["O", 0.3769, 0.0778, 0.6851], ["O", 0.6855, 0.3781, 0.5], ["O", 0.725, 0.3765, 0.8558], ["O", 0.1775, 0.9029, 0.6741], ["O", 0.5941, 0.6264, 0.9687], ["O", 0.3432, 0.8494, 0.4615], ["O", 0.056, 0.5812, 0.672], ["O", 0.4107, 0.4431, 0.7689], ["O", 0.8286, 0.4854, 0.5929], ["O", 0.4203, 0.6981, 0.5159], ["Tb", 0.9894, 0.7264, 0.8744], ["Si", 0.5751, 0.1761, 0.9224], ["Tb", 0.334, 0.3485, 0.8246], ["O", 0.5865, 0.5234, 0.8938], ["Si", 0.6621, 0.596, 0.9259], ["O", 0.1108, 0.3006, 0.7257], ["O", 0.3781, 0.0612, 0.6054], ["O", 0.0752, 0.811, 0.7343], ["Si", 0.1949, 0.3622, 0.5958], ["O", 0.2703, 0.5152, 0.8277], ["O", 0.9854, 0.9312, 0.6445], ["O", 0.1773, 0.1231, 0.9794]]}, "definitions": "The barrier for holes is the channel's valence edge less the insulator's, and that for electrons is the insulator's conduction edge less the channel's. By our own rule, the glass's valence edge passes over one filled level for every 20 anions, which in oxides usually puts it 0.2 to 0.7 eV under the highest, and with nitrogen can put it further. Its conduction edge passes over up to as many empty levels that are spread over fewer than ten atoms.", "run_times": ["r²SCAN and HSE06 on the channel's crystal in our DFT code (8 atoms): 28 s on 16 vCPUs (AMD EPYC).", "melt, quench and vibrations of the glass with PET-MAD, 6 runs (110 atoms): 1,655 to 3,302 s each on 4 vCPUs (AMD EPYC).", "r²SCAN relaxation of the glass in our DFT code, 6 runs (110 atoms): 213 to 869 s each on 16 vCPUs (AMD EPYC, Intel Xeon).", "levels of the glass in our DFT code, once with HSE06 and twice with dielectric-dependent PBE0, 6 runs (110 atoms): 219 to 631 s each on 16 vCPUs (AMD EPYC, Intel Xeon).", "melt and quench of the insulator on the channel with PET-MAD, 10 runs (243 atoms): 1,167 to 7,077 s each on 16 vCPUs (AMD EPYC).", "r²SCAN relaxation of the stack in our DFT code, 10 runs (243 atoms): 232 to 1,166 s each on 16 vCPUs (Intel Xeon)."]}